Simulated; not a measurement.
{"material": "amorphous Al₆₇Ge₁₅Ca₁₃B₅ oxide", "family": "silicate glasses and oxynitrides", "design": {"base": "Al", "second": "Ge", "second_percent": 15, "third": "B", "third_percent": 5, "fourth": "Ca", "fourth_percent": 13, "nitrogen": 0}, "nominal_atomic_percent": {"Al": 26.69, "B": 1.99, "Ca": 5.18, "Ge": 5.98, "O": 60.16}, "method": "One cell of this glass, which learned potentials quenched from the melt and DFT then relaxed. One cell's values scatter about the glass's. Springs kept the hot anions from pairing. So fast a quench leaves more disorder than a real glass has, and the composition may really crystallise or unmix. VASP then calculated the cells in r²SCAN+rVV10 at one k-point, without spin. A cell counts as relaxed if no force is over 0.15 eV/Å. A learned potential proposes how the ions follow a strain or a field, and directions in which it slides are pinned. That can leave one cell's modulus a fifth too high. The moduli are Voigt's averages, an upper bound. Neighbours are counted within 1.32 times the cation's usual distance to its three nearest anions, and their means are over the cations. The mean bond length averages each kind of bond's median. The formation energy is from the elements' crystals and molecules, whose runs had their own cutoff and k-meshes, with no correction. The electrons' responses are plain r²SCAN's. The spectrum is of independent electrons on a finer mesh, with the empty bands raised by HSE06's shift. Tauc's line is fitted where α is 30,000 to 200,000 per cm, and no gap is given where it ends well below the cells' lowest transitions. The index is at 633 nm, from ε∞ in a finite field, with that spectrum's dispersion.", "check_against_measurements": {"summary": "Against measurements on dense films and bulk glasses of oxides and oxynitrides, this method's mean error, and its root-mean-square error in a change, were: density 1% low and 5% (45 cases); Young's modulus 18% low and 21% (29 cases); index 1% high and 3% (34 cases); dielectric constant κ 3% low and 37% (76 cases); Tauc gap 13% low and 23% (31 cases, and 1 with no value). Over amorphous materials of all sorts, they were 1% high and 2% for 50 bond lengths, and 1% high and 13% for 53 coordination numbers. No formation energy or thermal conductivity was compared.", "properties": {"density": {"bar": "met", "least_change_taken_as_resolved": "12%"}, "Young's modulus": {"bar": "missed, with an error in a change of 21% (23% among films), against a bar of 11% and 64% for predicting no change", "least_change_taken_as_resolved": "26%"}, "refractive index": {"bar": "missed, with an error in a change of 4.1% among films, against a bar of 3.5% and 19% for predicting no change", "least_change_taken_as_resolved": "7%"}, "dielectric constant κ": {"bar": "missed, with an error in a change of 37% (45% among films), against a bar of 15% and 90% for predicting no change", "least_change_taken_as_resolved": "45%"}, "Tauc gap": {"bar": "missed, with an error in a change of 23%, against a bar of 9% and 39% for predicting no change", "least_change_taken_as_resolved": "26%"}, "mean bond length": {"bar": "missed, with an error in a change of 2.7% among films, against a bar of 2% and 22% for predicting no change", "least_change_taken_as_resolved": "4%"}, "mean coordination number": {"bar": "missed, with an error in a change of 13% (15% among films), against a bar of 10% and 69% for predicting no change", "least_change_taken_as_resolved": "17%"}}}, "atoms_in_the_cell": {"Al": 26, "B": 2, "Ca": 5, "Ge": 6, "O": 59}, "density_g_per_cm3": 3.316, "youngs_modulus_gpa": 109.771, "mean_coordination": 4.641, "mean_bond_length_angstrom": 1.887, "formation_energy_ev_per_atom": -2.964, "bulk_modulus_gpa": 101.223, "shear_modulus_gpa": 41.603, "failures": [], "structure_from_the_learned_potential": {"cubic_cell_side_angstrom": 10.495, "positions_angstrom": {"Al": [[6.395, 9.344, 5.75], [6.136, 2.874, 2.633], [7.453, 0.466, 3.512], [2.4, 4.084, 9.62], [4.681, 1.645, 6.554], [3.142, 3.144, 2.286], [2.542, 6.966, 8.25], [6.751, 5.695, 9.751], [10.435, 8.56, 2.753], [5.061, 3.015, 10.452], [2.766, 5.385, 4.52], [3.913, 4.226, 7.146], [0.746, 3.341, 1.244], [7.954, 3.25, 4.847], [7.144, 3.606, 8.094], [5.371, 5.246, 4.469], [3.913, 7.591, 2.77], [10.213, 6.762, 7.514], [4.835, 0.146, 1.673], [1.435, 0.561, 1.747], [7.763, 1.314, 6.692], [9.794, 5.923, 4.492], [0.576, 3.499, 4.378], [8.476, 4.825, 1.829], [1.565, 7.809, 5.159], [7.484, 6.531, 6.611]], "B": [[10.125, 4.103, 8.882], [1.765, 2.039, 6.605]], "Ca": [[7.103, 7.47, 3.013], [9.884, 6.672, 0.136], [2.44, 0.816, 9.293], [0.131, 0.191, 5.478], [8.689, 2.0, 0.147]], "Ge": [[1.979, 8.137, 0.547], [8.204, 9.241, 8.285], [5.782, 0.633, 9.094], [4.843, 8.427, 9.771], [3.695, 9.913, 4.722], [7.978, 9.66, 1.038]], "O": [[4.012, 9.418, 2.977], [7.186, 5.52, 8.01], [0.912, 7.486, 1.756], [8.973, 8.396, 1.729], [5.39, 3.266, 7.124], [1.042, 5.188, 4.749], [9.332, 7.912, 8.533], [7.274, 8.292, 6.916], [0.578, 10.172, 3.016], [8.831, 10.45, 7.133], [1.313, 2.956, 2.905], [3.157, 1.281, 1.865], [6.319, 9.288, 1.461], [2.075, 9.452, 5.234], [5.122, 6.416, 3.12], [1.642, 9.828, 0.423], [1.369, 7.195, 6.865], [7.341, 9.39, 4.265], [3.053, 5.246, 8.387], [4.322, 9.965, 10.465], [6.342, 3.71, 4.189], [2.713, 7.085, 4.017], [0.844, 2.351, 5.61], [3.855, 1.085, 5.081], [2.303, 4.111, 0.898], [7.815, 5.89, 0.592], [4.824, 3.408, 1.626], [5.806, 1.4, 0.207], [8.58, 10.084, 9.923], [3.59, 4.164, 3.662], [8.797, 6.043, 3.062], [6.239, 4.001, 9.675], [1.479, 7.219, 9.639], [1.495, 0.928, 7.296], [10.27, 5.443, 8.604], [4.391, 0.754, 8.072], [8.268, 1.476, 4.73], [0.495, 1.685, 0.75], [3.581, 7.625, 1.01], [10.482, 7.737, 4.356], [8.388, 0.554, 2.005], [2.905, 2.827, 6.766], [4.021, 5.372, 5.794], [5.894, 1.132, 2.902], [7.131, 1.644, 8.459], [6.361, 9.445, 8.949], [4.779, 8.796, 5.481], [9.989, 4.459, 1.069], [6.688, 6.167, 5.162], [0.818, 3.45, 9.193], [6.225, 0.578, 6.221], [8.906, 3.513, 8.954], [7.941, 3.092, 6.572], [3.714, 8.198, 8.467], [3.619, 2.863, 9.52], [7.663, 3.286, 1.924], [9.212, 6.31, 6.154], [5.695, 6.996, 9.999], [9.411, 4.039, 4.364]]}}, "structure_relaxed_by_dft": {"cubic_cell_side_angstrom": 10.487, "positions_angstrom": {"Al": [[6.383, 9.323, 5.748], [6.131, 2.871, 2.64], [7.443, 0.459, 3.522], [2.417, 4.084, 9.611], [4.682, 1.645, 6.556], [3.138, 3.152, 2.283], [2.547, 6.961, 8.236], [6.751, 5.682, 9.736], [10.432, 8.552, 2.75], [5.072, 3.014, 10.459], [2.768, 5.397, 4.506], [3.914, 4.233, 7.128], [0.746, 3.339, 1.216], [7.949, 3.245, 4.854], [7.141, 3.585, 8.093], [5.369, 5.241, 4.462], [3.915, 7.605, 2.766], [10.209, 6.747, 7.515], [4.832, 0.164, 1.672], [1.439, 0.565, 1.74], [7.744, 1.303, 6.705], [9.79, 5.923, 4.49], [0.575, 3.506, 4.358], [8.473, 4.821, 1.821], [1.563, 7.816, 5.159], [7.482, 6.52, 6.603]], "B": [[10.123, 4.081, 8.881], [1.761, 2.047, 6.598]], "Ca": [[7.104, 7.451, 3.008], [9.877, 6.662, 0.143], [2.415, 0.83, 9.274], [0.114, 0.212, 5.475], [8.666, 1.982, 0.148]], "Ge": [[1.981, 8.135, 0.533], [8.184, 9.224, 8.29], [5.739, 0.606, 9.122], [4.834, 8.409, 9.788], [3.687, 9.919, 4.72], [7.968, 9.647, 1.041]], "O": [[4.001, 9.427, 2.968], [7.193, 5.504, 8.001], [0.928, 7.482, 1.756], [8.972, 8.385, 1.729], [5.388, 3.27, 7.114], [1.043, 5.195, 4.732], [9.323, 7.895, 8.536], [7.263, 8.276, 6.911], [0.584, 10.163, 3.003], [8.821, 10.437, 7.133], [1.31, 2.965, 2.885], [3.158, 1.288, 1.857], [6.3, 9.265, 1.449], [2.063, 9.461, 5.237], [5.113, 6.413, 3.112], [1.648, 9.828, 0.412], [1.37, 7.185, 6.858], [7.328, 9.372, 4.263], [3.061, 5.242, 8.377], [4.347, 9.995, 10.432], [6.338, 3.704, 4.194], [2.712, 7.099, 4.011], [0.857, 2.362, 5.588], [3.845, 1.104, 5.082], [2.308, 4.119, 0.894], [7.805, 5.893, 0.592], [4.825, 3.416, 1.634], [5.818, 1.405, 0.242], [8.574, 10.074, 9.92], [3.588, 4.161, 3.667], [8.81, 6.04, 3.047], [6.254, 3.987, 9.675], [1.481, 7.194, 9.627], [1.474, 0.935, 7.284], [10.259, 5.424, 8.595], [4.371, 0.752, 8.06], [8.263, 1.472, 4.729], [0.487, 1.679, 0.748], [3.606, 7.656, 0.993], [10.475, 7.735, 4.352], [8.373, 0.55, 2.014], [2.901, 2.834, 6.777], [4.021, 5.387, 5.784], [5.888, 1.129, 2.909], [7.094, 1.627, 8.459], [6.355, 9.415, 8.95], [4.765, 8.782, 5.474], [9.979, 4.459, 1.048], [6.692, 6.159, 5.15], [0.834, 3.445, 9.203], [6.214, 0.568, 6.207], [8.907, 3.481, 8.946], [7.937, 3.075, 6.576], [3.702, 8.206, 8.473], [3.633, 2.858, 9.528], [7.656, 3.287, 1.927], [9.209, 6.307, 6.15], [5.659, 6.951, 9.963], [9.402, 4.04, 4.369]]}}, "run_times": ["melt and quench on the learned potential PET-MAD-S 1.6 (with VASP's single points, to correct its pressure), 6 runs (98 to 103 atoms): 6,110 to 7,718 s each on 4 vCPUs (AMD EPYC).", "r²SCAN+rVV10 relaxation in VASP, 6 runs (98 to 103 atoms): 410 to 1,129 s each on 16 vCPUs (AMD EPYC, Intel Xeon).", "r²SCAN response to a field in VASP, 4 runs (98 to 103 atoms): 592 to 1,519 s each on 16 vCPUs (AMD EPYC, Intel Xeon).", "r²SCAN+rVV10 force constants in VASP, 4 runs (98 to 103 atoms): 772 to 1,295 s each on 16 vCPUs (AMD EPYC).", "r²SCAN+rVV10 elastic constants in VASP, 6 runs (98 to 103 atoms): 1,143 to 1,688 s each on 16 vCPUs (AMD EPYC, Intel Xeon).", "HSE06 levels in VASP, 4 runs (98 to 103 atoms): 134 to 196 s each on 16 vCPUs (AMD EPYC, Intel Xeon).", "r²SCAN optical spectrum in VASP, 4 runs (98 to 103 atoms): 510 to 779 s each on 16 vCPUs (AMD EPYC, Intel Xeon)."]}